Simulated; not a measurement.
{"formula": "C17H16O5", "space_group": "P-1", "property": "refractive index and optical absorption", "method": {"name": "r²SCAN+rVV10 by independent particles, moved to HSE06's gap, without excitons, local fields, phonons or spin–orbit coupling", "program": "dft", "known_error": "In our tests on three crystals of molecules or rare-gas atoms the refractive index was 6 to 9% too high, partly because their relaxed cells are denser than the measured ones."}, "notes": ["Local fields, which are strong in a molecule or a molecular ion, would lower the index most along its bonds, and can halve the birefringence, though they hardly changed a carbonate's.", "The onsets rest on HSE06's gap, which is too narrow in such crystals, and leave out excitons, which lower a real edge and so take back much of that error, or reverse it. In our two tests, that gap lay 0.3 and 0.4 eV above the measured edge of absorption."], "caution": "The crystal's structure or ground state is in some doubt; see the notes after the results.", "structure": {"cell": {"a": 7.408, "b": 7.778, "c": 13.381, "alpha": 81.07, "beta": 88.71, "gamma": 63.7}, "sites": [["C", "2i", 0.1732, 0.2325, 0.4953], ["C", "2i", 0.1654, 0.3113, 0.7635], ["C", "2i", 0.2199, 0.1807, 0.9543], ["C", "2i", 0.244, 0.0394, 0.1322], ["C", "2i", 0.206, 0.2112, 0.6728], ["C", "2i", 0.2337, 0.0255, 0.0333], ["C", "2i", 0.2306, 0.1606, 0.8531], ["C", "2i", 0.2652, 0.8924, 0.218], ["C", "2i", 0.2648, 0.7147, 0.2099], ["C", "2i", 0.2927, 0.9279, 0.3149], ["C", "2i", 0.2434, 0.7422, 0.6727], ["C", "2i", 0.2696, 0.4707, 0.9408], ["C", "2i", 0.2747, 0.0167, 0.7033], ["C", "2i", 0.2907, 0.5789, 0.2954], ["C", "2i", 0.318, 0.7921, 0.4006], ["C", "2i", 0.3015, -0.0261, 0.8158], ["C", "2i", 0.3161, 0.6173, 0.391], ["H", "2i", 0.0854, 0.1502, 0.5059], ["H", "2i", 0.0806, 0.8232, 0.6762], ["H", "2i", 0.1077, 0.3507, 0.4319], ["H", "2i", 0.2418, 0.1716, 0.1504], ["H", "2i", 0.1469, 0.6018, 0.9013], ["H", "2i", 0.2425, 0.6832, 0.1363], ["H", "2i", 0.2944, 0.0647, 0.3213], ["H", "2i", 0.2404, 0.897, 0.0085], ["H", "2i", 0.2908, 0.4425, 0.2873], ["H", "2i", 0.3826, 0.4009, 0.8878], ["H", "2i", 0.3394, 0.8225, 0.4747], ["H", "2i", 0.33, 0.1365, 0.4834], ["H", "2i", 0.3093, 0.6523, 0.7451], ["H", "2i", 0.2787, 0.6526, 0.6135], ["H", "2i", 0.3348, 0.5108, 0.4578], ["H", "2i", 0.3392, 0.5025, 1.0016], ["O", "2i", 0.0768, 0.4883, 0.7567], ["O", "2i", 0.1928, 0.3408, 0.9894], ["O", "2i", 0.1639, 0.3227, 0.5827], ["O", "2i", 0.3288, 0.8776, 0.6447], ["O", "2i", 0.3793, 0.8085, 0.864]], "relaxed_in": "r²SCAN+rVV10", "starting_structure": "a measured one from the Crystallography Open Database"}, "values": {"refractive_index_at_long_wavelengths": 1.94, "electronic_permittivity": 3.76, "refractive_index_at_589_nm": 2.16, "refractive_index_at_589_nm_by_polarisation": {"at 13° from a": 1.56, "at 16° from b": 2.03, "nearly perpendicular to the ab plane": 2.72}, "birefringence_at_long_wavelengths": 0.748, "birefringence_at_589_nm": 1.162, "abbe_number": null, "onset_of_direct_absorption_at_1_per_μm_eV": 2.85, "onset_above_band_gap_eV": 0.24, "onset_of_direct_absorption_at_10_per_μm_eV": 2.88, "direct_absorption_at_589_nm_per_μm": 0, "efficiency_of_an_ideal_solar_cell_0.5_μm_thick_by_direct_absorption_percent": 7.1}, "ground_state": {"method": "r²SCAN+rVV10", "program": "dft", "energy_above_hull_meV_per_atom": 275, "magnetic_order": "none"}, "notes_on_the_results": {"notes": ["Every transition is moved up by 0.67 eV, which makes the least direct gap 2.63 eV, as in HSE06. The band gap in HSE06 is 2.61 eV, and without phonons nothing is absorbed between the two.", "The transition across r²SCAN+rVV10's least direct gap, at Γ, is forbidden or nearly so: its Kane energy 2|p|²/m is under 0.01 eV. The first transition at that point whose mean Kane energy is 1 eV or more lies 0.32 eV higher.", "Some polarisation reaches 1 per μm at 2.64 eV, and each has done so by 3.35 eV. But they don't all reach it at once until 3.89 eV.", "Up to 10 eV, the mean ε₂, smoothed by 0.1 eV, has 7 peaks, of which the lowest in energy and the most prominent are 8.3 at 3.0 eV, 2.0 at 4.0 eV, 3.5 at 4.6 eV and 2.5 at 6.1 eV.", "The mean index rises by 0.3509 from 656 to 486 nm, for an Abbe number of 3.3, which doesn't count, since the crystal absorbs at or near those wavelengths.", "Sunlight (AM1.5G) offers 4.9 mA/cm² above the band gap of 2.61 eV, of which a film 500 nm thick on a mirror, with no reflection at its front, absorbs 3.3. With only the radiative loss of a perfect absorber with that gap, a film's efficiency would be 7.1%.", "The remaining notes are on the crystal's structure and ground state.", "The crystal's relaxation moved far from the starting structure.", "Its volume ends 9% smaller than in the measured structure from which it began. The calculation leaves out thermal and zero-point expansion.", "In our tests on crystals of molecules, so narrow a gap in r²SCAN+rVV10 was typically 25 to 40% narrower than HSE06's, which may itself be too narrow."]}, "run_times": {"this_property": ["HSE06 single point with band energies (76 atoms, 18 k-points, bands at 7 k-points): 75 s on 32 vCPUs (Intel Xeon).", "r²SCAN+rVV10 single point with independent-particle optics (76 atoms, 32 k-points, 16-point k-mesh for the optics, 287 bands, k·p interpolation between the k-points): 73 s on 16 vCPUs (Intel Xeon).", "r²SCAN+rVV10 single point with independent-particle optics (76 atoms, 32 k-points, 1 k-point for the optics, 96 empty bands): 56 s on 16 vCPUs (Intel Xeon).", "Together these used 74 vCPU-minutes."]}}